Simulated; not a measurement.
{"series": "The residual resistivity of CuAl2 (θ phase) with Ag on sites of Al", "what_changes": "their number", "about": "These values are gathered from the members' own records, and the series may have further members that aren't given here. A pair of members is compared in the methods that have both. The methods disagree on it if two put it in opposite orders, each by more than any stated margin, and it's otherwise too close to tell if one is within that margin. Signs are counted likewise. A percentage is null where the mean size is within the margin. Agreement between methods doesn't show that they're right.", "quantities": [{"quantity": "the residual resistivity, in µΩ·cm", "methods_and_checks": ["The Kubo–Greenwood formula on plane-wave DFT in VASP, with our own extrapolation from an added scattering rate η to none, in three random supercells of about 200 sites, with their atoms at rest after relaxations by a learned potential and then PBEsol. The cells' scatter leaves a value unsure by several per cent or more, in all the methods alike, so close members' order is unsure. We didn't calculate whether a crystal would hold so much disorder. We compared about 680 of our results with about 3 defects for each 100 sites, in PBEsol, with the dilute limit by another method and program, which they needn't match exactly. In hosts with ample carriers, about 530 defects with no spin gave a median of 0.99 times that limit, with four fifths between 0.78 and 1.22 times, and all between 0.3 and 2.5. Another 70 weak scatterers, whose limit is under 5 µΩ·cm, gave 0.8 to 2.3 times, and 34 that were run with spin 0.2 to 1.9. In semimetals and other hosts with few carriers, 46 gave 0.1 to 3.3 times. That leaves out the cases that we call unresolved and ten whose guests lay in another place, and no larger amount was compared. The functionals share these errors, so their spread is no bound on them. This method narrowly passed its lab check on crystals. r²SCAN (or PBEsol, for three with moments) was off by a factor of 1.32 on average, where our limit for passing is 1.35, against the measured residual resistivities of 21 crystals with 2 to 26% of vacancies or solutes. It gave 0.6 to 1.3 times the measured value, but 3.5 times for one nitride whose perfect crystal is unstable. It put in the right order all ten pairs that differ only in amount, and whose measured values differ by over 20%. None had interstitials or exchanged atoms, and none was of NiAl, TiN, Ru, Mo, Rh or Ir."], "members": [{"member": "2.9 for each 100 of all its sites, which is 4% of its Al sites", "r²SCAN": 9.5, "PBEsol": 8.5, "LDA": 8.2}, {"member": "6.2 for each 100 of all its sites, which is 9% of its Al sites", "r²SCAN": 18.6, "PBEsol": 16.9, "LDA": 16.4}, {"member": "11.9 for each 100 of all its sites, which is 18% of its Al sites", "r²SCAN": 31.7, "PBEsol": 28.5, "LDA": 27.8}], "agreement": {"margin": 2.0, "all methods": {"on_each_member's_sign": {"agree": 3, "disagree": 0}, "on_each_pair's_order": {"agree": 3, "disagree": 0}}, "PBEsol against r²SCAN": {"on_each_member's_sign": {"agree": 3, "disagree": 0}, "on_each_pair's_order": {"agree": 3, "disagree": 0}, "mean_difference": -1.97, "mean_absolute_difference_as_percent_of_the_mean_size": 9.9, "mean_absolute_difference_in_changes_between_members_as_percent_of_their_mean_size": 9.9}, "LDA against r²SCAN": {"on_each_member's_sign": {"agree": 3, "disagree": 0}, "on_each_pair's_order": {"agree": 3, "disagree": 0}, "mean_difference": -2.47, "mean_absolute_difference_as_percent_of_the_mean_size": 12.4, "mean_absolute_difference_in_changes_between_members_as_percent_of_their_mean_size": 11.7}}}]}